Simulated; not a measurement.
{"formula": "Ba4BiI3", "space_group": "P2/c", "property": "electric field gradients and quadrupole couplings", "method": {"name": "r²SCAN+rVV10", "program": "dft", "known_error": "In our tests on 74 crystals, 83 quadrupole couplings of various elements lay typically 10% from the measured ones, and within 25% four times in five, though small ones can be far off."}, "notes": ["The gradients are for atoms at rest. Vzz is the tensor's principal value of largest size. A coupling is the size of eQVzz/h, for the isotope's tabulated quadrupole moment Q (Stone, IAEA, INDC(NDS)-0833, 2021, and for Bi arXiv:2503.19488). A site's number counts its element's sites in the structure's order. The gradients are calculated with harder PAW data than usual, which can change the gradients at elements other than Bi by about a tenth.", "Spin–orbit coupling is left out, which can move the gradients at and beside Bi and I. In our tests it moved some heavy elements' by next to nothing, and Bi's in Bi₂Se₃ by over half."], "caution": "Some of these results are doubtful; see the notes after them.", "structure": {"cell": {"a": 8.543, "b": 9.916, "c": 8.65, "beta": 109.52}, "sites": [["Ba", "4g", 0.2372, 0.1181, 0.4995], ["Ba", "4g", 0.2442, 0.3727, 0.9942], ["Bi", "2e", 0, 0.8696, 0.25], ["I", "2e", 0, 0.3742, 0.25], ["I", "2f", 0.5, 0.1278, 0.25], ["I", "2f", 0.5, 0.6259, 0.25]], "relaxed_in": "r²SCAN+rVV10", "starting_structure": "a calculated one from the Alexandria database"}, "values": {"sites": {"Ba1": {"Vzz_1e21_V_per_m2": 5.67, "asymmetry": 0.61, "isotope": "137Ba", "quadrupole_coupling_size_MHz": 32.4, "highest_NQR_line_MHz": 17.1}, "Ba2": {"Vzz_1e21_V_per_m2": -5.97, "asymmetry": 0.11, "isotope": "137Ba", "quadrupole_coupling_size_MHz": 34.1, "highest_NQR_line_MHz": 17.1}, "Bi": {"Vzz_1e21_V_per_m2": -4.89, "asymmetry": 0.49, "Vzz_axis": "at 68° to its shortest bond (to Ba)", "isotope": "209Bi", "quadrupole_coupling_size_MHz": 49.9, "highest_NQR_line_MHz": 8.15}, "I1": {"Vzz_1e21_V_per_m2": 2.96, "asymmetry": 0.93, "isotope": "127I", "quadrupole_coupling_size_MHz": 49.2, "highest_NQR_line_MHz": 13.2}, "I2": {"Vzz_1e21_V_per_m2": -3.15, "asymmetry": 0.43, "isotope": "127I", "quadrupole_coupling_size_MHz": 52.4, "highest_NQR_line_MHz": 15.2}, "I3": {"Vzz_1e21_V_per_m2": 2.36, "asymmetry": 0.96, "isotope": "127I", "quadrupole_coupling_size_MHz": 39.2, "highest_NQR_line_MHz": 10.4}}}, "ground_state": {"method": "r²SCAN+rVV10", "program": "dft", "energy_above_hull_meV_per_atom": 4, "magnetic_order": "none"}, "notes_on_the_results": {"notes": ["By Löwdin's projections, Bi's p orbital along the axis of Vzz holds 1.31 electrons, and the two across it 1.31 each on average. These counts move charge from anions to cations, so they compare only between sites with like neighbours, and to about 0.03 electron. In our tests an imbalance of under 0.2 electron followed the gradient poorly.", "At Ba1, Ba2, I1, I2 and I3, a coarser mesh of k-points may change the gradient by up to a quarter, or by 0.04 × 10²¹ V/m² where it is small.", "Where the asymmetry is near 1, Vzz's sign and axis say little."]}, "run_times": {"this_property": ["r²SCAN+rVV10 single point with electric field gradients, 2 runs (16 atoms, 800 eV cutoff): 1.9 min (128 k-points) and 3.9 min (300 k-points) on 16 vCPUs (Intel Xeon).", "r²SCAN+rVV10 single point (16 atoms, 128 k-points): 50 s on 16 vCPUs (Intel Xeon).", "Together these used 1.8 vCPU-hours."]}}